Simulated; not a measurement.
{"formula": "TiPO4", "space_group": "Cmcm", "property": "effective masses", "method": {"name": "r²SCAN+U without spin–orbit coupling or phonons, as the bare bands' conductivity masses, averaged over each edge's carriers at 300 K", "program": "The DFT code and BoltzTraP2 26.3.1"}, "notes": ["A carrier's mass is the harmonic mean over directions.", "The distance to the next band is the least at one k-point, among the states within 0.1 eV of the edge.", "The moments are held in their order, which a real crystal may have lost at 300 K. Another order, even of nearly the same energy, can halve or double a heavy mass.", "The magnetic cell is 4 times as large as the crystal's primitive cell. That folds the bands, so the next band can be the same one, brought from another wavevector.", "These masses can depend strongly on the U, and with the same U two codes differed by a quarter in one of our tests. Real carriers in such a crystal may hop as small polarons, which are left out.", "The remaining notes are on the crystal's structure and ground state.", "r²SCAN+U can choose the wrong magnetic order, or give one to a crystal that really has none.", "A U can give moments to a compound with one d electron that really has none, as it does the metal SrVO₃, and VO₂, whose ions really pair."], "caution": "Some of these results are doubtful; see the notes after them.", "values": {"electron_mass_mₑ": 4.8, "electron_masses_by_direction_mₑ": {"along b": 3.7, "along a": 4.6, "along c": 7.3}, "electron_density_of_states_mass_mₑ": 4.1, "effective_density_of_conduction_states_at_300_K_per_cm3": 2e+20, "distance_to_the_next_conduction_band_of_its_spin_eV": 0.0, "hole_mass_mₑ": 9.9, "hole_masses_by_direction_mₑ": {"along c": 5.2, "along a": 11, "along b": 50}, "hole_density_of_states_mass_mₑ": 20, "effective_density_of_valence_states_at_300_K_per_cm3": 2.2e+21, "distance_to_the_next_valence_band_of_its_spin_eV": 0.0}, "structure": {"cell": {"a": 5.304, "b": 7.935, "c": 6.434}, "sites": [["Ti", "4a", 0, 0, 0], ["P", "4c", 0, 0.3494, 0.25], ["O", "8f", 0, 0.2423, 0.0541], ["O", "8g", 0.2411, 0.4616, 0.25]], "relaxed_in": "r²SCAN+U (U = 1.4 eV on Ti)", "starting_structure": "a calculated one from the Open Quantum Materials Database"}, "ground_state": {"method": "r²SCAN+U", "program": "dft", "energy_above_hull_meV_per_atom": 0, "magnetic_order": "antiferromagnetic"}, "notes_on_the_results": {"notes": ["The remaining notes are on the crystal's structure and ground state.", "The crystal's relaxation began in space group Pnma with 48 atoms in the primitive cell, and ended within 0.03 Å of the higher symmetry of space group Cmcm."], "on_the_method": {"known_error": "We have no test on magnets or on bands as narrow as its electrons' and holes', whose masses depend strongly on the functional and the U, and whose real carriers often hop as small polarons."}}, "run_times": {"this_property": ["r²SCAN+U single point with band energies, 6 runs (48 atoms, 72 k-points, spin-polarised): from 19 s (bands at 1 k-point) to 3.7 min (bands at 320 k-points) on 16 vCPUs (AMD EPYC), summing to 9.9 min.", "BoltzTraP2, band interpolation and Boltzmann transport (48 atoms, 24 bands, 398 irreducible k-points): 6 s on 4 vCPUs (AMD EPYC).", "Together these used 2.6 vCPU-hours."]}}